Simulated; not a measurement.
{"formula": "PtTe2Se2", "space_group": "C2/m", "property": "electric field gradients and quadrupole couplings", "method": {"name": "r²SCAN+rVV10", "program": "dft", "known_error": "In our tests on 74 crystals, 83 quadrupole couplings of various elements lay typically 10% from the measured ones, and within 25% four times in five, though small ones can be far off."}, "notes": ["The gradients are for atoms at rest. Vzz is the tensor's principal value of largest size.", "Spin–orbit coupling is left out, which can move the gradients at and beside Pt and Te. In our tests it moved some heavy elements' by next to nothing, and Bi's in Bi₂Se₃ by over half."], "caution": "Some of these results are doubtful; see the notes after them.", "values": {"sites": {"Pt": {"Vzz_1e21_V_per_m2": null}, "Te": {"Vzz_1e21_V_per_m2": 42.9, "asymmetry": 0.84}, "Se": {"Vzz_1e21_V_per_m2": -38.5, "asymmetry": 0.86, "Vzz_axis": "along b"}}}, "structure": {"cell": {"a": 10.241, "b": 4.052, "c": 6.678, "beta": 94.61}, "sites": [["Pt", "2a", 0, 0, 0], ["Te", "4i", 0.3948, 0, 0.7749], ["Se", "4i", 0.1496, 0, 0.7183]], "relaxed_in": "r²SCAN+rVV10", "starting_structure": "a calculated one from the Alexandria database"}, "ground_state": {"method": "r²SCAN+rVV10", "program": "dft", "energy_above_hull_meV_per_atom": 105, "magnetic_order": "none"}, "notes_on_the_results": {"notes": ["In 10²¹ V/m², Vzz comes out as +7.89 (asymmetry 0.12) at Pt. That isn't given as a value, since it's what is left of large parts that cancel, on which our codes have disagreed.", "By Löwdin's projections, Se's p orbital along the axis of Vzz holds 1.77 electrons, and the two across it 1.32 each on average. These counts move charge from anions to cations, so they compare only between sites with like neighbours, and to about 0.03 electron. In our tests such counts followed large changes of a gradient, but not always those of about 10%.", "At Te, a coarser mesh of k-points may change the gradient by up to a quarter, or by 0.04 × 10²¹ V/m² where it is small.", "Where the asymmetry is near 1, Vzz's sign and axis say little."]}, "run_times": {"this_property": ["r²SCAN+rVV10 single point with electric field gradients, 2 runs (5 atoms): 10 s (1,470 k-points) and 34 s (2,916 k-points) on 16 vCPUs.", "r²SCAN+rVV10 single point (5 atoms, 750 k-points): 12 s on 16 vCPUs (AMD EPYC).", "Together these used 15 vCPU-minutes."]}}